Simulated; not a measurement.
{"formula": "CoOF3", "space_group": "C2/m", "property": "magnetic ordering temperature, exchange couplings and magnons", "method": {"name": "r²SCAN+U+rVV10 (U = 2.3 eV on Co) fit to collinear orders' energies, with a classical Monte Carlo", "program": "The DFT code and UppASD 6.0.2", "known_error": "On oxides and fluorides with a U it was mostly too low, and came within a quarter of the measured ordering temperature for 7 of 9 in our first test but only 1 of 11 in a second, where it gave 0.1 to 2 times the measured one, and it was far too high for a ferromagnetic iodide."}, "notes": ["These values belong to the calculated collinear order, which may well not be the real one, and another order would have others.", "The couplings are from the energies of collinear orders, with the relaxed crystal held. 20 runs were made, in cells of up to 20 atoms. The k-meshes have 40 to 80 points.", "The Curie–Weiss temperature is much rougher than an ordering temperature, and can have the wrong sign where couplings compete.", "With the same couplings, quantum spins S would have mean-field and Curie–Weiss temperatures (S + 1)/S times as large as these classical ones.", "With a U the couplings and magnons may still be too strong. Classical spins order too low, which can hide that in the temperature.", "The remaining notes are on the crystal's structure and ground state.", "A non-collinear magnetic order, of which none was calculated, may be lower.", "In our tests on five chlorides and bromides, the gap in r²SCAN with a U was up to 1.5 eV too narrow. We have tested no fluoride, whose gap may be several eV too narrow.", "r²SCAN+U+rVV10 can choose the wrong magnetic order, or give one to a crystal that really has none."], "caution": "Some of these results are doubtful; see the notes after them.", "values": {"neel_temperature_K": null}, "structure": {"cell": {"a": 9.242, "b": 5.518, "c": 4.82, "beta": 108.19}, "sites": [["Co", "4i", 0.1682, 0, 0.493], ["O", "4i", 0.4507, 0, 0.3834], ["F", "4i", 0.0485, 0, 0.7512], ["F", "8j", 0.1911, 0.2647, 0.2537]], "relaxed_in": "r²SCAN+U+rVV10 (U = 2.3 eV on Co)", "starting_structure": "a calculated one from the Alexandria database"}, "ground_state": {"method": "r²SCAN+U+rVV10", "program": "dft", "energy_above_hull_meV_per_atom": 138, "magnetic_order": "antiferromagnetic", "kind_of_order_is_decided_in_this_method": false}, "notes_on_the_results": {"notes": ["The fit is too poor for any of the figures below to be given as a value. Such a misfit comes from couplings of more than two spins, from orbitals that are filled differently in different orders, or from longer couplings than could be fitted.", "They are fitted to E = −Σ J e·e over pairs of unit vectors, so a positive J favours parallel spins. There are 7 couplings, out to 5.5 Å, which take in those of longer bonds. Of the couplings, 6 are too small to tell from none, and taken as none. The fit misses the energies by 310 meV per spin, where those energies span 1100 meV per spin. The spins are Co 2.9 μB, by the orders' net moments.", "The chief couplings in meV, each with the first atom's number of such neighbours and how their spins lie: Co–Co +138.2 (4 at 5.38 Å, opposed).", "All of one atom's couplings add up to: Co −553 meV. In such a sum each counts as positive where it favours this order. In the model, parallel spins lie 553 meV per spin below this order, with the structure held.", "Cooled in UppASD, the model ends in a spiral or canted state, 550 meV per spin below this order. In that state the Co–Co pairs at 5.38 Å that are opposed in this order have a mean cosine of +1.00. The gain is under twice what the fit misses its own energies by, so it doesn't show which state is really lower.", "In a classical Monte Carlo (UppASD) the cooled state orders at 913 K, against 2140 K in mean field. That state isn't the collinear order that was calculated. In one direction its order has next to no stiffness, since its layers or chains are hardly coupled or since couplings cancel, and a lone layer or chain of such spins never quite orders. So the Monte Carlo's figure is only an estimate: the temperature at which the order spreads across the finite sample that was simulated, or across one of its layers. Whether and where the real crystal orders would depend on its anisotropy and on quantum fluctuations, which are left out. The Curie–Weiss temperature is +2140 K for these classical spins.", "The remaining notes are on the crystal's structure and ground state.", "The crystal holds O₂ or O₃ units that are hardly reduced. They gain from oxygen's fitted energy without having reacted, so it looks more stable than it is."]}, "run_times": {"this_property": ["r²SCAN+U+rVV10 single point, 18 runs (20 atoms, spin-polarised): from 7 s (40 k-points) to 21 s (48 k-points) on 16 vCPUs (AMD EPYC), summing to 3.2 min.", "r²SCAN+U+rVV10 single point, 2 runs (10 atoms, 80 k-points, spin-polarised): 12 to 19 s each on 4 vCPUs (AMD EPYC).", "UppASD, classical Heisenberg Monte Carlo temperature scan with the model's ground state (4 spins and 8 couplings per cell, supercells of some thousands of spins): 41 s on 16 vCPUs (Intel Xeon).", "Together these used 65 vCPU-minutes."]}}